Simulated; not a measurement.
{"formula": "HoPO4", "space_group": "I4_1/amd", "property": "relaxed structure and ground state", "method": {"name": "r²SCAN+D4", "program": "our DFT code", "in_general": "The crystal is relaxed with density functional theory in our DFT code, a plane-wave PAW code, using r²SCAN+D4, with spin. That is r²SCAN, a meta-GGA functional, with the D4 correction for dispersion forces. DFT starts from a learned potential's guess (PET-MAD or PET-OMat) where that lies near the starting structure, and from the starting structure too where the guess goes far. A few collinear magnetic orders are tried wherever a moment survives, and the relaxation keeps the starting symmetry unless such an order lowers it. All this is at 0 K, for perfectly ordered crystals, without zero-point energy, spin–orbit coupling or a Hubbard U. D4 adds an attraction between pairs of atoms, whose strength goes by their elements, their numbers of neighbours and their estimated charges, and a term for triples. For many elements the pairs' strength can change abruptly with the number of neighbours, which put steps of up to 40 meV per atom in the energies of their measured crystals as we scaled the cells. Such steps turned up with Be, Na, Mg, K, Ca, Cr, Mn, Fe, Co, Ni, Rb, Sr, Tc, Ru, Pd, In, Sn, Cs, Ba, Eu, Re, Os, Tl and Pb, though seldom with some of them. Smaller ones, of up to about 7 meV per atom, also turned up with some of the other elements, most often Mo and W.", "caveats": ["Holding 4f in the core leaves false steps in formation energy. Beyond La's own error against measurement, our sesquioxides in plain r²SCAN are bound too weakly by 0.4 eV for each Pr, 0.25 for Nd and 0.1 for Sm, and too strongly by up to 0.1 for Tb to Er and 0.2 for Tm.", "The steps are smaller in alloys. The energy above competing phases mostly cancels these steps. A frozen 4f shell overstates the lanthanides' contraction. In our r²SCAN tests against measured cells, insulators' volumes were typically 2% too large with Pr or Nd and 1 to 2% too small with Dy to Tm, against 0.5% too large with Y, La or Lu.", "Our PAW files hold the 4f electrons of Ho in the core, as those of a trivalent ion, so its 4f moments and levels are left out unless a method treats that shell by name."]}, "notes": ["Ho is calculated as trivalent, with its 4f electrons held in the core, so their moment and levels are left out. Its PAW file is pslibrary's, regenerated by Quantum ESPRESSO 7.5's atomic code with an added f projector that was set by agreement with VASP.", "Holding 4f in the core leaves false steps in formation energy. Beyond La's own error against measurement, our sesquioxides in plain r²SCAN are bound too weakly by 0.4 eV for each Pr, 0.25 for Nd and 0.1 for Sm, and too strongly by up to 0.1 for Tb to Er and 0.2 for Tm. Gd's and Lu's, with 4f in the valence, are 0.15 and 0.2 too weak on that scale. The steps are smaller in alloys. The energy above competing phases mostly cancels these steps. A frozen 4f shell overstates the lanthanides' contraction. In our r²SCAN tests against measured cells, insulators' volumes were typically 2% too large with Pr or Nd and 1 to 2% too small with Dy to Tm, against 0.5% too large with Y, La or Lu."], "structure": {"origin_choice": 2, "cell": {"a": 6.842, "c": 5.984}, "sites": [["Ho", "4a", 0, 0.75, 0.125], ["P", "4b", 0, 0.25, 0.375], ["O", "16h", 0, 0.0742, 0.2145]], "relaxed_in": "r²SCAN+D4", "starting_structure": "a measured one from the Crystallography Open Database", "before_relaxation": {"space_group": "I4_1/amd", "origin_choice": 2, "cell": {"a": 6.877, "c": 6.018}, "sites": [["Ho", "4a", 0, 0.75, 0.125], ["P", "4b", 0, 0.25, 0.375], ["O", "16h", 0, 0.0757, 0.2165]]}}, "values": {"volume_Å3_per_atom": 11.67, "density_g_per_cm3": 6.16, "formation_energy_eV_per_atom": -3.378, "band_gap_eV": 6.91, "least_direct_gap_eV": 6.97, "magnetic_order_without_4f_moments": "none"}, "measured": ["Measured at an unlisted temperature: a = 6.877 Å and c = 6.018 Å (Ni et al., American Mineralogist 80, 21, 1995; COD 9001657). The relaxed volume is 1.6% smaller. In the measured cell, the relaxed fractional coordinates put every atom within 0.02 Å of its measured place."], "notes_on_the_results": {"notes": ["Relaxed HoPO₄: space group I4_1/amd, 12 atoms in the primitive cell, 11.67 Å³ per atom, 6.16 g/cm³", "Neighbours: Ho has 8 O (4 at 2.28 and 4 at 2.36 Å) [distorted HoO₈ triangular dodecahedron]. P has 4 O at 1.54 Å. O has 1 P at 1.54 Å and 2 Ho at 2.28 and 2.36 Å. The shortest Ho–Ho distance is 3.73 Å.", "Formation energy: −3.378 eV per atom, from hcp Ho (space group P6_3/mmc, with weak ferromagnetic 5d moments in r²SCAN+D4), black P (space group Cmce; measured enthalpies start from red P or else from white P, which lies higher) and O₂ molecules.", "Magnetism: no moments survive from a start with parallel spins. Ho's 4f moment is left out, since its 4f electrons are held in the core.", "Band gap (r²SCAN+D4): 6.91 eV, indirect, from Γ to a point near k = (0.34, 0.34, 0). The least direct gap is 6.97 eV, at Γ. Here k is in the reciprocal axes of the conventional cell."]}, "run_times": {"this_calculation": ["Our DFT code, r²SCAN+D4 single point, 2 runs (12 atoms): 12 s (4×4×4 k-mesh, spin-polarised) and 13 s (256 k-points) on 4 vCPUs (Intel Xeon).", "Our DFT code, r²SCAN+D4 relaxation (12 atoms, 4×4×4 k-mesh, 6 steps): 8 s on 4 vCPUs (Intel Xeon).", "Our DFT code, r²SCAN+D4 single point with band energies, 2 runs (12 atoms, 4×4×4 k-mesh): 8 s (bands at 51 k-points) and 12 s (bands at 10 k-points) on 4 vCPUs (Intel Xeon).", "Together these used 3.5 vCPU-minutes."]}}